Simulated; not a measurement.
{"formula": "SrYPd4", "space_group": "F-43m", "property": "orbital make-up of the electronic states", "method": {"name": "r²SCAN, with Löwdin's projections of the states", "program": "our DFT code", "known_error": "In our tests on 61 crystals, our DFT code and VASP agreed within 0.05 eV on a centre and 1 point on a share nine times in ten, but another choice of orbitals often changes a share by 10 to 60% of itself, and typically moves a centre by 0.1 eV, or by 0.3 for an early metal's d and 0.7 for a metal's p."}, "notes": ["Our DFT code projects the states on free atoms' orbitals, made orthogonal by Löwdin's method, and our own script averages over energy, so counts and shares are approximate.", "A shell's centre is the mean energy of the middle 80% of its filled states, over all its element's atoms, and its marks are the means around their 10% and 90% points. Its count includes its share of the bonds, so a formally empty shell has one too.", "Energies are from the Fermi level, and states are counted down to −12 eV, or −17 for Y 4d. A shell may have gaps between its marks, so its centre is a mean and needn't be a level. Weight in a distant band can pull a mark far out, and the centre too.", "Densities of states are of both spins, and are converged to about 5%, except beside narrow peaks and in dips. Those at the Fermi level are averaged over about 0.1 eV, so beside a steep edge they take in its tail.", "The rest of the states lies in shells that aren't named, such as most elements' outer s, or in no orbital, as between the atoms. Most metals' empty p shells aren't projected on, so their neighbours' counts and shares take in part of that weight.", "The empty d shell of Sr is projected on for the shares, and not for the counts.", "The d shells of Sr and Y are wide enough to take in part of the neighbours' states, so their weight in the filled states and at the Fermi level can be too high."], "structure": {"cell": {"a": 7.751}, "sites": [["Sr", "4a", 0, 0, 0], ["Y", "4c", 0.25, 0.25, 0.25], ["Pd", "16e", 0.6246, 0.6246, 0.6246]], "relaxed_in": "r²SCAN", "starting_structure": "a calculated one from the Alexandria database"}, "values": {"filled_shells": {"Y 4d": {"electrons_per_atom": 1.9, "centre_eV": -2.52, "lower_mark_eV": -4.3, "upper_mark_eV": -0.3}, "Pd 4d": {"electrons_per_atom": 9.4, "centre_eV": -2.87, "lower_mark_eV": -4.3, "upper_mark_eV": -1.3}}, "states_at_the_fermi_level_per_eV_per_atom": 0.57, "mean_states_per_eV_per_atom_in_ranges_from_the_fermi_level": {"−1.5 to 0 eV": 0.7, "−0.3 to 0 eV": 0.78, "0 to 0.3 eV": 0.35, "0 to 1.5 eV": 0.5}, "shares_at_the_fermi_level_percent": {"Pd 4d": 35, "Y 4d": 22, "Sr 4d": 11, "the rest": 31}, "states_at_the_fermi_level_per_eV_per_atom_of_its_element": {"Sr 4d": 0.39, "Y 4d": 0.77, "Pd 4d": 0.3}}, "ground_state": {"method": "r²SCAN", "program": "our DFT code", "energy_above_hull_meV_per_atom": 98, "magnetic_order": "none"}, "notes_on_the_results": {"notes": ["Within 1.5 eV of the Fermi level the density of states, per eV and atom and averaged over about 0.1 eV, is highest (1.44) at −1.40 eV. Within 1.5 eV of the Fermi level it is lowest (0.26) at +0.30 eV."]}, "run_times": {"this_property": ["Our DFT code, r²SCAN single point with density of states, 2 runs (6 atoms, 8×8×8 k-mesh, 15×15×15 k-mesh for the density of states): 22 to 28 s each on 4 vCPUs (AMD EPYC).", "Of these, the runs added for the analysis of the shells (methods run: r²SCAN) used 88 vCPU-seconds.", "Of these, the runs added for the analysis of the Fermi level (methods run: r²SCAN) used 1.9 vCPU-minutes.", "A calculation may also rest on runs that weren't added for it."]}}